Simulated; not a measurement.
{"formula": "VOBr", "space_group": "Pmmn", "property": "lattice thermal conductivity", "of": {"temperature_K": 600}, "method": {"name": "the phonons' Boltzmann equation with three-phonon, four-phonon and isotope scattering but none by spins, and wave-like tunnelling between branches, on forces from r²SCAN+U+rVV10", "program": "The DFT code, phono3py 4.13 and FourPhonon 1.3, with our own scripts for the force constants", "known_error": "In our test of r²SCAN+rVV10 near 300 K on 14 crystals of layers or chains, and none of molecules, it was typically a factor of 1.4 from the measured value, and mostly too high. None of those was a metal or a magnet, or held hydrogen."}, "notes": ["The conductivity is a mean over directions, for the perfect lattice as it is at 0 K, whether or not that survives to this temperature.", "The force constants were fitted to the forces in 76 randomly displaced supercells, with Born charges found by perturbation theory with PBEsol+U, on the crystal as relaxed in that, with a U of 2.4 eV on V.", "Across weak bonds the value is the least sure: in three layered crystals, other random supercells moved it by 11 to 24%, and the ratio of the best direction to the worst by up to 37%.", "The strongest bonds set the cubic forces' share, which says little of a loosely held atom.", "The carriers' medians are weighted by the heat that each mode carries, and that of the free path needn't be the product of the other two. These medians follow whichever modes still carry the heat, so more scattering can raise them.", "The carriers' speed along a direction is only its part that way, and the figures that name no direction are of the mean.", "Branches are counted from the lowest at each wavevector.", "The phonons' mesh has 2,023 wavevectors, and a listed mode's share of the heat is that of all its equivalent wavevectors together. The modes nearest Γ also stand for the longer waves that the mesh misses, so their shares, and those of the lowest frequencies, depend on the mesh. The four-phonon rates are sampled at random, so the lifetime and share of a mode that is scattered mostly that way can be far off.", "Tunnelling between branches is in the conductivity, and is left out of the shares of the heat and of the medians.", "The heat capacity and the diffusivity too are the vibrations' alone.", "Wavevectors q are in the reciprocal axes of the conventional cell.", "The remaining notes are on the crystal's structure and ground state.", "In our tests on oxides, the gap in r²SCAN with a U missed measured ones by 0.5 eV on average, and was about as often too wide as too narrow.", "r²SCAN+U+rVV10 can choose the wrong magnetic order, or give one to a crystal that really has none."], "caution": "Some of these results are doubtful; see the notes after them.", "structure": {"origin_choice": 2, "cell": {"a": 3.418, "b": 3.759, "c": 8.42}, "sites": [["V", "2a", 0.25, 0.25, 0.1069], ["O", "2b", 0.25, 0.75, 0.0401], ["Br", "2b", 0.25, 0.75, 0.6731]], "relaxed_in": "r²SCAN+U+rVV10 (U = 1 eV on V)", "starting_structure": "a measured one from the Crystallography Open Database"}, "values": {"conductivity_W_per_m_K": 4.5, "conductivity_by_axis_W_per_m_K": {"a": 6.3, "b": 6.7, "c": 0.55}, "isotopically_pure_conductivity_W_per_m_K": 4.5, "conductivity_in_100_nm_grains_W_per_m_K": 3.6, "conductivity_by_axis_within_one_100_nm_grain_W_per_m_K": {"a": 5.1, "b": 5.3, "c": 0.4}, "frequency_below_which_heat_is_carried_in_100_nm_grains_cm-1": {"50%": 117, "90%": 458}, "percent_of_heat_by_the_lowest_three_branches_in_100_nm_grains": 39, "lattice_thermal_diffusivity_mm2_per_s": 2.1, "isochoric_heat_capacity_MJ_per_m3_K": 2.19, "heat_carriers": {"median_free_path_nm": 6.1, "median_speed_km_per_s": 2.8, "median_lifetime_ps": 2.6, "percent_of_heat_capacity_that_carries_half_the_heat": 5.3}, "heat_carriers_along_the_best_direction": {"median_speed_km_per_s": 2.5, "median_lifetime_ps": 2.4, "percent_of_heat_capacity_that_carries_half_the_heat": 3.0}, "heat_carriers_along_the_worst_direction": {"median_speed_km_per_s": 1.4, "median_lifetime_ps": 19, "percent_of_heat_capacity_that_carries_half_the_heat": 0.12}, "frequency_below_which_heat_is_carried_cm-1": {"50%": 90, "90%": 422}, "percent_of_heat_by_frequency_cm-1": {"0 to 100": 53, "100 to 200": 21, "200 to 300": 9, "300 to 400": 5, "400 to 500": 4, "500 to 600": 4, "over 600": 3}, "percent_of_heat_by_branch": {"1": 12, "2": 20, "3": 17, "4": 9, "5": 7, "6": 4, "7 to 18": 30}, "modes_that_carry_the_most_heat": [{"branch": 2, "at": "q = (0, 1/17, 0)", "equivalent_wavevectors": 2, "frequency_cm-1": 17, "speed_km_per_s": 3.2, "lifetime_ps": 290, "percent_of_heat": 4.6}, {"branch": 3, "at": "q = (1/17, 0, 1/7)", "equivalent_wavevectors": 4, "frequency_cm-1": 34, "speed_km_per_s": 5.2, "lifetime_ps": 34, "percent_of_heat": 2.6}, {"branch": 3, "at": "q = (1/17, 0, 0)", "equivalent_wavevectors": 2, "frequency_cm-1": 32, "speed_km_per_s": 5.5, "lifetime_ps": 48, "percent_of_heat": 2.6}, {"branch": 2, "at": "q = (1/17, 0, 0)", "equivalent_wavevectors": 2, "frequency_cm-1": 20, "speed_km_per_s": 3.0, "lifetime_ps": 110, "percent_of_heat": 1.7}, {"branch": 2, "at": "q = (0, 1/17, 1/7)", "equivalent_wavevectors": 4, "frequency_cm-1": 20, "speed_km_per_s": 2.9, "lifetime_ps": 63, "percent_of_heat": 1.5}, {"branch": 3, "at": "q = (1/17, 1/17, 0)", "equivalent_wavevectors": 4, "frequency_cm-1": 41, "speed_km_per_s": 4.2, "lifetime_ps": 25, "percent_of_heat": 1.3}, {"branch": 2, "at": "q = (1/17, 0, 1/7)", "equivalent_wavevectors": 4, "frequency_cm-1": 21, "speed_km_per_s": 2.8, "lifetime_ps": 42, "percent_of_heat": 0.9}, {"branch": 2, "at": "q = (0, 2/17, 1/7)", "equivalent_wavevectors": 4, "frequency_cm-1": 35, "speed_km_per_s": 3.0, "lifetime_ps": 44, "percent_of_heat": 0.9}], "heat_capacity_weighted_anharmonic_linewidth_percent_of_frequency": 3.7, "that_linewidth_without_four_phonon_scattering_percent": 2.4, "cubic_forces_at_classical_thermal_displacements_percent_of_harmonic": 23, "four_phonon_percent_of_heat_carrying_phonons_scattering": 26, "tunnelling_percent_of_conductivity": 4}, "ground_state": {"method": "r²SCAN+U+rVV10", "program": "dft", "energy_above_hull_meV_per_atom": 0, "magnetic_order": "antiferromagnetic"}, "notes_on_the_results": {"notes": ["The forces are those of the antiferromagnetic state that was calculated, at 0 K. Its spins or orbitals then have less symmetry than the crystal, so the fit averages the force constants over their domains, and misses the harmonic forces by 3.0%. Heat that the spins carry is left out, and so is their scattering of phonons. That scattering would lower the lattice's part, above all where the spins are disordered. In our test at 300 K, MnF₂, MnO and MnTe, and NiO and Fe₂O₃ with a U, came out at 0.7 to 1.4 times their measured conductivities, but Cr₂O₃ at 3.4 times.", "The conductivity would be 67% higher without four-phonon scattering, and 3% lower in the relaxation-time approximation. The rise without four-phonon scattering is more than those collisions' share suggests, partly since it rests on modes with little other scattering, which are sampled coarsely.", "Our own correction for the longest sound waves, which phono3py's mesh samples poorly, gives 7% of the conductivity.", "The grains' walls are taken to scatter every phonon. The conductivity in grains includes 0.18 W/(m K) of tunnelling, which was calculated again with the walls' scattering added to the modes' widths. The values by axis within one grain include tunnelling.", "Tunnelling isn't calculated again for the mean values without four-phonon scattering and with one isotope of each element, but is held at 0.18 W/(m K).", "By the fitted force constants, the lowest optical mode at Γ is 57 cm⁻¹, moving the atoms mostly along b, with 100% of its kinetic energy on Br; and the lowest mode of the waves that double the cell, at q = (0, 0, 1/2), is 22 cm⁻¹, moving the atoms mostly along b, with 47% of its kinetic energy on Br, 40% on V and 13% on O. Under 40 cm⁻¹ the fit can be off by tens of cm⁻¹, and can hide a weak instability. A mode can be low because its atoms are heavy, so these shares needn't show which atom is held most loosely.", "A separate calculation of its harmonic spectrum, by frozen waves, found no imaginary mode at its own wavevectors.", "The remaining notes are on the crystal's structure and ground state.", "In its magnetic order, a distortion strains the crystal by up to 0.4%, which is averaged out in the structure that is given."]}, "run_times": {"this_property": ["Drawing of randomly displaced supercells: 2 s on 4 vCPUs (AMD EPYC).", "r²SCAN+U+rVV10 single point, 80 runs (spin-polarised): from 14 s (36 atoms, 12 k-points) to 1.7 min (60 atoms, 12 k-points) on 16 vCPUs (AMD EPYC), summing to 52 min.", "PBEsol+U single point, 4 runs (12 atoms, spin-polarised): from 7 s (36 k-points, light settings) to 11 s (48 k-points) on 4 vCPUs (AMD EPYC), summing to 37 s.", "PBEsol+U search for the lowest filling of the orbitals, 2 runs (12 atoms, 12 k-points, spin-polarised, light settings): 4 to 15 s each on 4 vCPUs (AMD EPYC).", "PBEsol+U relaxation, 2 runs (12 atoms, spin-polarised): 13 s (48 k-points, 8 steps) and 13 s (180 k-points, 2 steps) on 16 vCPUs (AMD EPYC).", "PBEsol+U single point with band energies, 2 runs (12 atoms, 180 k-points, spin-polarised): 9 s (bands at 30 k-points) and 15 s (bands at 102 k-points) on 16 vCPUs (AMD EPYC).", "PBEsol+U DFPT permittivity and Born charges with their ground state (12 atoms, 96 k-points, further k-points of its own for the field's response, spin-polarised): 53 s on 16 vCPUs (AMD EPYC).", "phono3py and FourPhonon, phonon Boltzmann transport with three-phonon scattering and randomly sampled four-phonon processes, after a fit of force constants to given forces (6 atoms, 2,023 three-phonon q-points): 4.6 min on 16 vCPUs (AMD EPYC).", "Together these used 16 vCPU-hours."]}}